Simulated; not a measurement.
{"film": "amorphous InGaZnO₄", "defect": "two H in an oxygen vacancy", "method": "Plane-wave PAW DFT in VASP 6.6.1, with the potentials In_d, Ga_d_GW, Zn, O and H, at 450 eV, in a periodic amorphous cell of about 72 metal atoms, made self-consistent at the one k-point (¼, ¼, ¼). Each run begins with a rough one in PBEsol, which in a charged cell gives a BRMIX warning, as it starts from neutral atoms. Every run is a single point at a structure that r²SCAN relaxed in our DFT code, in a cell that a learned potential had quenched. A defect's structure is a minimum from a search about one site. It needn't be the lowest there, nor its charge the stable one. The cell has one defect for about 100 O, and a uniform background cancels any charge. Its O are matched to the perfect film's by the least movement, which also names any vacant site, and a distance from the defect is from the nearest of that site and its H. r²SCAN and LAK are meta-GGAs, and HSE06 is a screened hybrid. A shift is a core electron's binding energy, as XPS sees it, less its element's mean in the perfect cell. An initial-state shift has no hole, and is that of the depth of r²SCAN's 1s level, for the metals too. A shift with the hole comes from the cost in total energy of taking an electron from one atom's O 1s, In 3d, Ga 2p or Zn 2p shell and out of the cell, while the valence electrons relax, without spin, and the atoms and the other core electrons are held. That cost less the 1s level's depth is set against its mean over eight O, or two atoms of that metal, drawn at random from the perfect cell, and the difference is added to the initial-state shift. A defect's cell is aligned with the perfect one on the levels of the half of the atoms that lie furthest from the defect. The atoms described are any hydroxyl's O, the nearest metal to any H on metal and, where electrons are trapped, the nearby metal or pair of metals whose spheres gain most s electrons in r²SCAN. Beside an H, those must also match the metals that hold the electrons in our DFT code. If that leaves no O or no metal, the most changed one is added, which is that within 4 Å whose 1s level the defect moves most, up or down. In, Ga and Zn count as bonded to O within 2.65, 2.35 and 2.5 Å, and to H within 2.45, 2.2 and 2.25, and H to O within 1.3.", "film's_making": "The film is modelled by 8 cubic, periodic and stoichiometric cells of 168 atoms, with no surface and no hydrogen of their own. A learned potential cooled each from a melt, at 10 K/ps from 1,900 to 700 K, at no pressure. r²SCAN relaxed the cells to zero pressure, though a cube keeps a shear stress of about 1 GPa, and aged them: it put a vacancy (neutral, and +2) or a proton at each O, or a hydride beside each metal atom, relaxed, undid that and relaxed again, and kept any form that was over 0.04 eV lower with no O–O or metal–metal bond. A wider search can still find lower ones. A sputtered or ALD film isn't made so, and its structure may differ.", "known_errors": "An initial-state shift can have the wrong sign beside a defect: in our first 450 or so defects, r²SCAN's hole added 0.4 to 1.0 eV at a hydroxyl, and took 0.3 to 1.0 eV from a metal with trapped electrons, 0.2 ± 0.1 from a hydride's metal and 0.1 ± 0.2 from an O beside a vacancy. Beside a charged defect that was alone, with no free carriers, the shifts would be roughly 0.2 eV higher for each positive charge and lower for each negative one, which can be 100% of them, and that isn't added. The few drawn atoms leave the zero of the shifts with a hole unsure by about 0.04 eV, or 8% of a shift of 0.5 eV. In five defects' cells, a cutoff of 600 eV or four k-points moved r²SCAN's shifts by at most 0.01 eV, or 2% of their mean size. Between gases, such shifts were within about 5% of those of PySCF with all electrons, though each metal had only two or three gases. No larger cell was tried, and no second code has repeated a film.", "lab_check": "Against hydroxyls' measured O 1s shifts in eight crystalline hydroxides and oxyhydroxides, r²SCAN's were 14% (0.16 eV) off on average, mostly too small, which passes our bar of 25%. LAK's and HSE06's were 12% off. In amorphous InGaZnO₄, ZnGa₂O₄ and ZnAl₂O₄, seven separations of O 1s from a metal's line, less the same in that metal's own oxide, were 92% (0.23 eV) off in r²SCAN, which misses that bar, though the sources themselves scatter by 0.1 to 0.3 eV. The shifts of metal–metal bonds in GaSe and InSe had the right sign and were 33% too small, but are too few for a test. No shift at a vacancy or a hydride was checked.", "series": "XPS shifts: pairs of H in oxygen vacancies in amorphous InGaZnO₄", "cell": {"name": "cell 6, site 119", "atoms_with_no_defect": "In24 Ga24 Zn24 O96", "side_Å": 12.75, "film's_density_g/cm³": 5.84}, "charge": "+2", "hydrogen_is": "one H on metal and a hydroxyl", "metals_about_the_vacant_site_in_the_perfect_film": "In3Zn", "atoms_within_4_Å_of_the_defect_or_described_below,_by_their_numbers_in_this_cell,_xyz_in_Å": "the vacant site: -0.03 0.16 -0.02; H 167: 0.00 0.00 0.00; H 168: -3.13 0.39 1.55; O 126: -2.72 0.08 0.69; O 145: -3.96 0.55 2.89; Zn 52: 0.14 -0.11 1.64; In 3: -0.40 -1.40 -1.59; In 14: -1.78 1.64 -0.27; In 1: 1.73 1.94 -0.21; In 16: -3.64 -1.85 0.54; O 166: -1.71 0.27 -1.96; Ga 37: -5.68 0.27 2.05; O 147: -0.08 2.53 -1.13; O 142: 1.78 1.09 1.68; O 123: -5.27 1.78 0.71; O 91: -1.48 2.64 1.55; Zn 69: -3.98 2.49 3.19; O 106: -0.84 0.21 3.25; O 118: -5.48 -1.02 0.73; O 74: 0.79 -1.94 1.96; O 83: -2.77 -2.34 2.50; O 105: 1.29 -2.44 -1.05; In 8: -3.41 -1.04 4.13; O 102: -1.65 -2.49 -0.09; O 127: 2.14 0.82 -1.97; Ga 38: -1.23 1.99 3.25; Zn 68: 0.28 1.39 -2.77; Ga 25: 2.08 -2.22 0.60; O 87: 3.24 -0.85 0.54; Zn 61: -0.94 -2.88 1.71; Ga 39: -4.83 2.04 -1.08; O 84: 0.30 -0.45 -3.52; O 161: -2.47 2.55 4.47; O 93: -3.20 3.00 -1.13; O 85: -6.21 -0.76 3.55; O 98: -3.89 4.22 2.20", "atoms": [{"line": "O 1s of atom 126", "is": "a hydroxyl's O", "neighbours_(and_how_many_O_each_metal_has)": "In at 2.05 Å (5 O), In at 2.15 Å (6 O); H at 0.999 Å", "from_the_defect_Å": 1.0, "in_the_perfect_film": "Ga at 2.04 Å (5 O), Ga at 2.08 Å (5 O), In at 2.09 Å (6 O), In at 2.20 Å (6 O)", "moved_from_there_Å": 1.31, "initial-state_shift_in_r²SCAN_eV": -0.05, "of_which_the_change_from_the_perfect_film_eV": 0.31, "shift_with_the_hole_eV": {"r²SCAN": 0.47, "LAK": 0.61, "HSE06": 0.46}}, {"line": "Zn 2p of atom 52", "is": "the nearest metal to an H on metal", "neighbours": "O at 1.90, 1.97 and 2.03 Å; H at 1.65 Å; nearest metal Ga at 2.97 Å", "from_the_defect_Å": 1.65, "in_the_perfect_film": "O at 1.90, 1.91, 1.96 and 2.01 Å; nearest metal Ga at 2.93 Å", "moved_from_there_Å": 0.19, "initial-state_shift_in_r²SCAN_eV": 0.89, "of_which_the_change_from_the_perfect_film_eV": 0.66, "shift_with_the_hole_eV": {"r²SCAN": 0.52, "LAK": 0.53, "HSE06": 0.55}}], "other_atoms_within_4_Å": {"columns": "the atom (and its neighbours), its distance from the defect in Å, its initial-state shift in r²SCAN, and the change in that from the perfect film, in eV", "rows": ["O 145 (InGaZn) 1.59 0.00 0.30", "In 3 (5 O and 1 H, was 6 O) 2.16 0.38 0.42", "In 14 (5 O and 1 H, was 6 O) 2.30 0.08 0.37", "In 1 (5 O, was 6 O) 2.50 0.30 0.27", "In 16 (6 O) 2.52 -0.23 -0.20", "O 166 (In2GaZn) 2.57 0.50 0.58", "Ga 37 (5 O) 2.60 -0.31 0.23", "O 147 (In3Zn) 2.61 0.64 0.55", "O 142 (InGa2Zn) 2.65 0.62 0.17", "O 123 (InGa2) 2.69 -0.30 0.18", "O 91 (InGaZn) 2.79 -0.02 0.03", "Zn 69 (4 O) 2.80 -0.23 0.06", "O 106 (GaZn2) 2.86 0.31 -0.11", "O 118 (In2Ga) 2.86 -0.70 0.09", "O 74 (GaZn3) 2.87 0.81 0.03", "O 83 (In2Zn2) 2.92 0.48 0.03", "O 105 (In2Ga) 2.95 0.08 0.18", "In 8 (4 O) 2.97 0.65 0.15", "O 102 (In2GaZn) 2.99 0.06 -0.01", "O 127 (InGaZn2) 2.99 0.01 0.25", "Ga 38 (4 O) 3.01 -0.15 -0.04", "Zn 68 (5 O) 3.03 0.23 0.21", "Ga 25 (4 O) 3.11 0.02 0.03", "O 87 (InGa2) 3.39 -0.23 0.05", "Zn 61 (4 O) 3.47 0.48 -0.01", "Ga 39 (4 O, was 5 O) 3.53 0.39 0.28", "O 84 (In2Zn2) 3.56 0.42 0.49", "O 161 (InGaZn) 3.69 0.26 0.08", "O 93 (In2GaZn) 3.74 0.95 0.44", "O 85 (InGaZn) 3.85 -0.61 0.13", "O 98 (InZn3) 3.96 0.10 0.02"]}, "initial-state_shifts_in_r²SCAN_of_the_cell's_94_O_other_than_a_hydroxyl's": {"mean_change_from_the_perfect_film_of_the_19_within_4_Å_eV": 0.18, "greatest_eV": {"here": 1.01, "at_the_same_sites_in_the_perfect_film": 0.78}, "number_over_+0.8_eV": {"here": 7, "at_the_same_sites_in_the_perfect_film": 0}}, "rough_addition_to_the_shifts_beside_the_defect_if_it_were_alone,_with_no_background_or_free_carriers,_as_a_point_charge_in_the_film's_calculated_static_permittivity_eV": 0.41, "mean_seconds_for_one_hole_on_16_vCPUs,_with_the_last_two_starting_from_r²SCAN's_orbitals": {"the start in PBEsol": 296, "r²SCAN": 600, "LAK": 671, "HSE06": 3332}, "run_times": ["r²SCAN ground state, with core levels and field gradients, in VASP, 2 runs (168 to 169 atoms): 497 to 577 s each on 16 vCPUs (Intel Xeon).", "single points with a core hole in r²SCAN, then LAK, then HSE06, in VASP, 2 runs (169 atoms): 3,905 to 5,897 s each on 16 vCPUs (AMD EPYC, Intel Xeon).", "LAK ground state, with core levels and field gradients, in VASP (169 atoms): 1,542 s on 16 vCPUs (Intel Xeon).", "HSE06 ground state, with core levels and field gradients, in VASP (169 atoms): 4,313 s on 16 vCPUs (Intel Xeon)."]}